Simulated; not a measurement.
{"formula": "Sr2Ag4Sn3Bi", "space_group": "P-4m2", "property": "orbital make-up of the electronic states", "method": {"name": "r²SCAN, with Löwdin's projections of the states", "program": "our DFT code", "known_error": "In our tests on 61 crystals, our DFT code and VASP agreed within 0.05 eV on a centre and 1 point on a share nine times in ten, but another choice of orbitals often changes a share by 10 to 60% of itself, and typically moves a centre by 0.1 eV, or by 0.3 for an early metal's d and 0.7 for a metal's p."}, "notes": ["Our DFT code projects the states on free atoms' orbitals, made orthogonal by Löwdin's method, and our own script averages over energy, so counts and shares are approximate.", "A shell's centre is the mean energy of the middle 80% of its filled states, over all its element's atoms, and its marks are the means around their 10% and 90% points. Its count includes its share of the bonds, so a formally empty shell has one too.", "Energies are from the Fermi level, and states are counted down to −12 eV, or −17 for Sn 5s, Sn 5p, Bi 6s and Bi 6p. A shell may have gaps between its marks, so its centre is a mean and needn't be a level. Weight in a distant band can pull a mark far out, and the centre too.", "Densities of states are of both spins, and are converged to about 5%, except beside narrow peaks and in dips. Those at the Fermi level are averaged over about 0.1 eV, so beside a steep edge they take in its tail.", "The rest of the states lies in shells that aren't named, such as most elements' outer s, or in no orbital, as between the atoms. Most metals' empty p shells aren't projected on, so their neighbours' counts and shares take in part of that weight.", "The empty d shell of Sr is projected on for the shares, and not for the counts.", "The d shell of Sr is wide enough to take in part of the neighbours' states, so its weight at the Fermi level can be too high.", "These states are calculated without spin–orbit coupling, which would split Bi 6p and Sn 5p.", "The remaining notes are on the crystal's structure and ground state.", "r²SCAN puts grey tin, the reference for Sn, about 0.1 eV per atom too far below white tin, the metal (against the real difference in Mehl et al., arXiv:2010.07168). So a metal's formation energy can be about 0.1 eV too high for each Sn atom, as our fit to measured intermetallics also finds, with a wide scatter. That changes its energy above the hull only where elemental Sn is a competing phase."], "values": {"filled_shells": {"Ag 4d": {"electrons_per_atom": 9.8, "centre_eV": -5.06, "lower_mark_eV": -5.6, "upper_mark_eV": -4.2}, "Sn 5s": {"electrons_per_atom": 1.7, "centre_eV": -7.29, "lower_mark_eV": -8.6, "upper_mark_eV": -2.4}, "Sn 5p": {"electrons_per_atom": 3.4, "centre_eV": -2.28, "lower_mark_eV": -5.4, "upper_mark_eV": -0.4}, "Bi 6s": {"electrons_per_atom": 1.9, "centre_eV": -11.08, "lower_mark_eV": -12.0, "upper_mark_eV": -4.4}, "Bi 6p": {"electrons_per_atom": 3.7, "centre_eV": -2.99, "lower_mark_eV": -6.4, "upper_mark_eV": -0.7}}, "states_at_the_fermi_level_per_eV_per_atom": 0.4, "mean_states_per_eV_per_atom_in_ranges_from_the_fermi_level": {"−1.5 to 0 eV": 0.48, "−0.3 to 0 eV": 0.44, "0 to 0.3 eV": 0.37, "0 to 1.5 eV": 0.28}, "shares_at_the_fermi_level_percent": {"Sn 5p": 48, "Sr 4d": 18, "Bi 6p": 12, "Ag 4d": 8, "Sn 5s": 4, "Bi 6s": 1, "the rest": 9}, "states_at_the_fermi_level_per_eV_per_atom_of_its_element": {"Sr 4d": 0.36, "Ag 4d": 0.079, "Sn 5s": 0.052, "Sn 5p": 0.64, "Bi 6s": 0.042, "Bi 6p": 0.46}}, "structure": {"cell": {"a": 4.742, "c": 11.699}, "sites": [["Sr", "2g", 0, 0.5, 0.2351], ["Ag", "1a", 0, 0, 0], ["Ag", "1b", 0.5, 0.5, 0], ["Ag", "2g", 0, 0.5, 0.6445], ["Sn", "1c", 0.5, 0.5, 0.5], ["Sn", "2g", 0, 0.5, 0.8742], ["Bi", "1d", 0, 0, 0.5]], "relaxed_in": "r²SCAN", "starting_structure": "a calculated one from the Alexandria database"}, "ground_state": {"method": "r²SCAN", "program": "our DFT code", "energy_above_hull_meV_per_atom": 55, "magnetic_order": "none"}, "notes_on_the_results": {"notes": ["Within 1.5 eV of the Fermi level the density of states, per eV and atom and averaged over about 0.1 eV, is highest (0.56) at −0.80 eV. Within 1.5 eV of the Fermi level it is lowest (0.15) at the upper end of that range."]}, "run_times": {"this_property": ["Our DFT code, r²SCAN single point with density of states, 2 runs (10 atoms, 192 k-points, 1,176-point k-mesh for the density of states): 39 to 50 s each on 16 vCPUs (AMD EPYC).", "Of these, the runs added for the analysis of the shells (methods run: r²SCAN) used 13 vCPU-minutes.", "Of these, the runs added for the analysis of the Fermi level (methods run: r²SCAN) used 10 vCPU-minutes.", "A calculation may also rest on runs that weren't added for it."]}}